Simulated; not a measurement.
{"material": "amorphous C₄₈B₂₆N₂₆ at 2.574 g/cm³", "nominal_atomic_percent": {"B": 26.0, "C": 48.0, "N": 26.0}, "how_its_cells_were_made": "Learned potentials (NEPs) cooled 6 melts of about 100 atoms (starting temperature 4300 to 4700 K) at 10 to 40 K/ps, at the stated density. Of several coolings of each, the amorphous one of lowest energy was annealed by the learned potential PET-MAD. The amorphous ones were 3 from NEP89. VASP, in r²SCAN+rVV10 without spin, then relaxed each glass's atoms at 0 K. Springs hindered gas molecules from forming while it was hot. The density is an input. So fast a quench leaves far more dangling bonds than a real film has, and the composition may really crystallise or unmix.", "cell": "Number 1 of 3. One cell's values scatter about the glass's.", "atoms_in_the_cell": {"B": 26, "C": 48, "N": 26}, "structure": {"method": "A learned potential's quench, last relaxed in r²SCAN+rVV10 by our DFT code.", "cubic_cell_side_angstrom": 9.237, "positions_angstrom": {"B": [[4.5, 3.1, 6.86], [8.87, 8.01, 4.57], [7.1, 1.17, 7.16], [4.47, 0.49, 6.56], [1.77, 2.48, 7.97], [1.34, 8.84, 3.56], [8.16, 4.63, 0.31], [3.73, 2.31, 4.86], [6.44, 3.63, 8.09], [7.18, 8.81, 6.22], [2.59, 8.97, 8.33], [3.03, 8.84, 1.69], [4.27, 2.58, 9.19], [4.23, 2.36, 2.41], [0.32, 0.45, 7.42], [1.99, 8.77, 5.87], [4.86, 8.82, 3.07], [5.71, 4.92, 0.89], [5.17, 0.64, 0.94], [5.88, 1.37, 4.07], [7.83, 2.98, 5.68], [8.71, 2.55, 8.49], [1.34, 3.06, 5.58], [7.17, 8.44, 3.76], [0.82, 4.43, 7.62], [0.73, 8.96, 0.96]], "C": [[2.51, 5.93, 7.64], [5.6, 5.3, 2.37], [1.16, 6.42, 0.18], [7.89, 1.49, 1.8], [3.12, 5.88, 5.29], [4.82, 7.96, 8.08], [4.28, 5.6, 2.92], [3.63, 8.75, 4.05], [0.73, 2.69, 1.47], [4.12, 5.53, 4.32], [6.17, 6.23, 7.4], [2.1, 2.76, 1.07], [6.35, 0.03, 0.25], [6.04, 8.12, 8.71], [5.15, 4.93, 5.0], [0.82, 2.8, 2.86], [4.87, 6.76, 7.27], [9.1, 2.53, 3.75], [8.7, 5.41, 5.31], [6.97, 7.11, 8.26], [3.14, 5.83, 2.08], [1.04, 6.01, 7.27], [7.39, 4.63, 5.7], [9.11, 7.61, 1.81], [8.73, 2.21, 0.92], [3.73, 5.83, 6.72], [1.77, 5.94, 2.48], [8.67, 5.34, 1.58], [3.45, 5.68, 0.68], [0.3, 6.64, 8.38], [1.77, 5.85, 5.01], [9.02, 5.48, 3.91], [0.38, 8.94, 2.45], [0.66, 5.85, 5.92], [8.56, 8.35, 0.53], [7.91, 1.96, 3.29], [1.18, 5.71, 3.72], [6.45, 4.86, 4.57], [6.71, 5.09, 3.23], [2.1, 2.96, 3.3], [2.45, 6.05, 9.01], [8.28, 7.29, 8.68], [7.5, 0.19, 0.93], [8.48, 8.08, 3.03], [6.34, 4.84, 6.96], [8.11, 5.23, 2.83], [0.66, 6.27, 1.53], [4.89, 4.58, 6.37]], "N": [[7.46, 2.55, 7.43], [0.01, 2.77, 5.1], [4.45, 8.87, 1.73], [7.53, 8.02, 5.09], [2.64, 8.79, 3.14], [6.01, 0.41, 6.49], [2.15, 8.94, 0.55], [8.2, 0.21, 7.03], [2.73, 2.64, 9.13], [7.09, 2.08, 4.4], [1.7, 3.47, 6.91], [4.52, 5.15, 0.17], [5.07, 2.92, 8.14], [3.98, 9.08, 7.9], [6.81, 4.24, 0.2], [2.43, 2.9, 4.58], [1.61, 8.95, 7.24], [4.02, 1.94, 6.21], [9.09, 4.04, 8.54], [4.84, 2.01, 1.19], [3.42, 8.88, 5.36], [0.6, 1.67, 8.06], [0.93, 8.6, 4.89], [2.91, 2.92, 2.23], [4.61, 2.06, 3.76], [6.09, 0.09, 3.53]]}}, "density": {"method": "It's an input.", "g_per_cm3": 2.57}, "pressure": {"method": "The static pressure at that density, in r²SCAN+rVV10 by our DFT code.", "known_error": "It was within 1.5 GPa of VASP's in 19 films. It depends on the quench, and isn't a prediction of a deposited film's stress.", "gpa": 4.7}, "thermal_conductivity": {"method": "Calculated by the harmonic theory of Allen and Feldman, in r²SCAN+rVV10 without spin, by our plane-wave PAW DFT code. That relaxed the cell's atoms again at its volume, to 0.003 eV/Å, and found its force constants by perturbation theory, at 500 eV and the k-point (¼, ¼, ¼). They were interpolated to 4×4×4 wavevectors. The long-ranged forces of the Born charges are left out in this cell, where the filled and empty levels at that k-point, which may be a defect's, lie within 0.5 eV, and the levels there are smeared by 0.05 eV. A mode's diffusivity sums its couplings to the others by the heat flux, and we gave that sum's delta function a Gaussian's standard deviation of 2.5 meV, which is four spacings of the lower half of the modes. The modes have Bose–Einstein statistics, and the structure is frozen at every temperature. Anharmonicity, the long free paths of sound waves, any electrons' heat and a film's interfaces are left out.", "known_error": "It failed its check, and can read far too low. For 17 films of silicon nitride, silicon and carbon at room temperature, it gave a median 0.7 of the measured value, and 0.4 to 1.0 for eight in ten. It told them apart no better than one constant does. Hydrogenated silicon came out at a third of the measured value, and a bulk diamond-like carbon at under a tenth. Three carbon films read 0.8 to 1.5 at room temperature, and 0.4 to 0.9 at 100 K.", "cautions": ["Some of these results are doubtful; see the notes after them."], "at_300_k_w_per_m_k": 1.87, "along_x_y_and_z_at_300_k_w_per_m_k": [2.55, 0.761, 2.31], "by_temperature_w_per_m_k": {"100 K": 0.475, "150 K": 0.861, "200 K": 1.24, "250 K": 1.58, "300 K": 1.87, "400 K": 2.3, "500 K": 2.59, "600 K": 2.78}, "notes_on_the_results": {"cautions": ["In this cell, halving or doubling the Gaussian changes the value at 100 K by 19%."]}}, "notes_on_the_results": {"remarks": ["3 of the 6 melts ended with crystallites or stacked layers, and are left out."]}, "run_times": ["r²SCAN+rVV10 relaxation, perturbation theory and Allen–Feldman sums in our DFT code (100 atoms): 340 s on 16 vCPUs (AMD EPYC)."]}